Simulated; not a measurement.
{"material": "amorphous Si₇₄H₂₆ at 2.096 g/cm³", "nominal_atomic_percent": {"H": 26.0, "Si": 74.0}, "how_its_cells_were_made": "Learned potentials (NEPs) cooled 6 melts of about 123 atoms (starting temperature 2000 to 2300 K) at 4.7 to 81 K/ps, at the stated density. Of several coolings of each, the amorphous one of lowest energy was annealed by the learned potential PET-MAD. The amorphous ones were 6 from NEP89. VASP, in r²SCAN+rVV10 without spin, then relaxed each glass's atoms at 0 K. Springs hindered gas molecules from forming while it was hot. The density is an input. So fast a quench leaves far more dangling bonds than a real film has, and the composition may really crystallise or unmix.", "cells": 6, "density": {"method": "It's an input.", "g_per_cm3": 2.1}, "pressure": {"method": "The static pressure at that density, in r²SCAN+rVV10 by our DFT code.", "known_error": "It was within 1.5 GPa of VASP's in 19 films. It depends on the quench, and isn't a prediction of a deposited film's stress.", "gpa": 2.5}, "thermal_conductivity": {"method": "Calculated by the harmonic theory of Allen and Feldman, in r²SCAN+rVV10 without spin, by our plane-wave PAW DFT code. That relaxed each cell's atoms again at its volume, to 0.003 eV/Å, and found its force constants by perturbation theory, at 500 eV and the k-point (¼, ¼, ¼). They were interpolated to 4×4×4 wavevectors, with the long-ranged forces of the Born charges. Those forces are left out in cells 1, 2, 3, 4 and 6, where the filled and empty levels at that k-point, which may be a defect's, lie within 0.5 eV, and the levels there are smeared by 0.05 eV. A mode's diffusivity sums its couplings to the others by the heat flux, and we gave that sum's delta function a Gaussian's standard deviation of 1.1 to 1.2 meV, which is four spacings of the lower half of the modes. The modes have Bose–Einstein statistics, and the structure is frozen at every temperature. Anharmonicity, the long free paths of sound waves, any electrons' heat and a film's interfaces are left out.", "known_error": "It failed its check, and can read far too low. For 17 films of silicon nitride, silicon and carbon at room temperature, it gave a median 0.7 of the measured value, and 0.4 to 1.0 for eight in ten. It told them apart no better than one constant does. Hydrogenated silicon came out at a third of the measured value, and a bulk diamond-like carbon at under a tenth. Three carbon films read 0.8 to 1.5 at room temperature, and 0.4 to 0.9 at 100 K.", "numerical_tests": "In tests on ten networks' cells, more k-points moved the value at 300 K by 1% or less, and the Born charges' forces by up to 3%. Twice the atoms raised silicon's by 11%. VASP's force constants, with our own sum, agreed within about 1% in one cell.", "cautions": ["Some of these results are doubtful; see the notes after them."], "at_300_k_w_per_m_k": 0.556, "its_standard_error_over_the_cells": 0.01, "by_cell_at_300_k_w_per_m_k": {"1": 0.52, "2": 0.568, "3": 0.606, "4": 0.537, "5": 0.545, "6": 0.56}, "thermal_diffusivity_at_300_k_mm2_per_s": 0.326, "by_temperature_w_per_m_k": {"100 K": 0.345, "150 K": 0.441, "200 K": 0.498, "250 K": 0.533, "300 K": 0.556, "400 K": 0.582, "500 K": 0.595, "600 K": 0.603}, "notes_on_the_results": {"cautions": ["In cells 1, 2, 3, 5 and 6, halving or doubling the Gaussian changes the value at 100 K by 10 to 13%."]}}, "minimum_thermal_conductivity": {"method": "Cahill and Pohl's formula, for comparison, with the speeds of sound from Voigt's averages of VASP's r²SCAN+rVV10 elastic constants. For those a learned potential proposed how the ions follow a strain.", "known_error": "For 17 films, the value at 300 K was a median 0.75 of the measured one, and 0.55 to 1.5 for eight in ten. It told them apart no better than one constant does.", "longitudinal_and_transverse_speeds_km_per_s": [6.86, 3.95], "at_300_k_w_per_m_k": 1.1, "at_high_temperature_w_per_m_k": 1.3}, "thermodynamics": {"method": "Our harmonic sums over the same r²SCAN+rVV10 modes of our DFT code, at constant volume.", "known_error": "They weren't checked against measurements. They leave out anharmonicity, expansion, the glass transition and the configurational entropy.", "heat_capacity_j_per_g_k": {"100 K": 0.314, "150 K": 0.488, "200 K": 0.63, "250 K": 0.736, "300 K": 0.814, "400 K": 0.913, "500 K": 0.973, "600 K": 1.01}, "vibrational_entropy_at_300_k_j_per_k_and_mole_of_atoms": 17.0, "zero_point_energy_mev_per_atom": 98.0}, "vibrations": {"method": "Our sums over the same harmonic r²SCAN+rVV10 modes and Allen–Feldman diffusivities of our DFT code, with the cells pooled. A participation ratio is 1 where all atoms share a mode's energy equally.", "known_error": "They weren't checked against measurements. In four cells of various glasses, VASP's wavenumbers agreed within about 5 cm⁻¹ (root mean square). So small a cell describes the lowest band poorly, and overstates a localised mode's participation ratio.", "columns": ["per cent of the modes", "their mean diffusivity in mm²/s", "per cent of the conductivity at 300 K", "their mean participation ratio at Γ", "per cent of the infrared intensity at Γ, by the Born charges of cell 5"], "by_wavenumber_per_cm": {"0 to 100": [5.1, 1.041, 23.4, 0.38, 0.1], "100 to 200": [21.8, 0.469, 43.8, 0.43, 1.5], "200 to 300": [8.5, 0.357, 12.0, 0.31, 1.1], "300 to 400": [11.4, 0.258, 10.5, 0.36, 1.8], "400 to 500": [20.3, 0.127, 7.9, 0.31, 2.6], "500 to 600": [12.1, 0.049, 1.6, 0.14, 9.5], "600 to 700": [7.8, 0.042, 0.7, 0.06, 41.3], "700 to 800": [2.1, 0.015, 0.1, 0.03, 6.3], "800 to 900": [1.3, 0.006, 0.0, 0.03, 6.8], "900 to 1000": [0.9, 0.004, 0.0, 0.03, 1.3], "1100 to 1200": [0.1, 0.0, 0.0, 0.01, 0.0], "2000 to 2100": [0.6, 0.0, 0.0, 0.01, 2.2], "2100 to 2200": [6.3, 0.005, 0.0, 0.02, 23.8], "2200 to 2300": [1.5, 0.002, 0.0, 0.01, 1.8]}}, "run_times": ["r²SCAN+rVV10 relaxation, perturbation theory and Allen–Feldman sums in our DFT code, 5 runs (123 atoms): 1,701 to 2,081 s each on 16 vCPUs (AMD EPYC).", "r²SCAN+rVV10 relaxation, perturbation theory with a field and Allen–Feldman sums in our DFT code (123 atoms): 1,792 s on 16 vCPUs (AMD EPYC)."]}